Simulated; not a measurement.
{"material": "amorphous Si₀.₆Sr₀.₄O₁.₆ on GaN", "family": "amorphous insulators on GaN and silicon carbide", "design": {"channel": "GaN", "host": "Si", "guest": "Sr", "share": 0.4, "nitrogen": 0}, "what": "one cell of amorphous Si₀.₆Sr₀.₄O₁.₆", "formula": "Sr17O69Si26", "method": "Quenched from the melt with the learned potential PET-MAD, which also gave the vibrations, and relaxed with its cell in r²SCAN (our DFT code). The gap with vibrations is from one snapshot, so its difference from the gap at rest is noisy. A gap is at Γ. It passes over one filled level for every 20 anions, and up to as many empty ones that are spread over fewer than ten atoms. The optical permittivity is from r²SCAN in VASP.", "check_against_measurements": {"summary": "Barriers for holes were compared with 18 photoemission values from three groups, mostly of simple oxides on GaN. A change of insulator within one group's values was 0.63 eV off, against 1.03 eV for predicting no change, but among the metal oxides alone it was hardly better than predicting no change. Barriers for electrons failed the same check (1.6 eV off, no better than no change), and oxynitrides, the interface's own dipole and the other properties are unchecked.", "properties": {"barrier for holes": {"bar": "missed, with an error in a change of 0.63 eV, where 0.5 was allowed and predicting no change gives 1.03", "least_change_taken_as_resolved": "0.65 eV"}}, "failed": {"barrier for electrons": "an error in a change of 1.63 eV, against a bar of 0.50 and 1.60 for predicting no change"}}, "known_limit": "Against 12 measured cases on GaN and SiC, ten of this method's conduction edges were within about 0.8 eV, as often high as low. MgO's was about 3 eV too low, and that of an oxide of Al and Ti 1.5 eV too high. So a change in the barrier for electrons between insulators was no better than predicting none.", "caveats": ["By our own rule, a cell is partly crystallised if its cations' strongest Bragg peak is over half a perfect crystal's. Glassy ones have 0.15 to 0.4 of it, and some lie between.", "The hybrid's gaps of these glasses can miss those of real films by about 2 eV either way. Silica's is 9.9 eV against a measured 8.9 (Afanas'ev and Stesmans, 2000), and MgO's barriers on GaN are 2.3 eV for holes and 0.1 for electrons, against a measured 1.2 and 2.8 (Supardan and colleagues, 2019)."], "quench_ps": 14.1, "partly_crystallised": false, "density_g_cm3": 3.122, "optical_permittivity_zz": 2.438, "gap_ev": {"r2scan": 4.441, "hse06": 5.44, "dielectric_dependent_pbe0": 7.715, "dielectric_dependent_pbe0_with_vibrations": 7.615}, "cations": {"Si": {"anions_around": 4.0, "median_bond_angstrom": 1.633}, "Sr": {"anions_around": 6.471, "median_bond_angstrom": 2.597}}, "largest_force_left_ev_angstrom": 0.041, "structure_from_learned_potential": {"lattice_angstrom": [[12.139, 0.0, 0.0], [0.0, 12.139, 0.0], [0.0, 0.0, 12.139]], "sites_fractional": [["O", 0.7795, 0.7452, 0.7096], ["O", 0.3421, 0.3536, 0.2678], ["O", 0.5969, 0.1842, 0.2229], ["Si", 0.9404, 0.4896, 0.6134], ["O", 0.176, 0.234, 0.1039], ["Sr", 0.3941, 0.549, 0.589], ["Si", 0.0931, 0.327, 0.151], ["O", 0.2108, 0.1021, 0.8076], ["Sr", 0.1019, 0.7208, 0.7104], ["Sr", 0.3457, 0.0189, 0.3705], ["O", 0.2362, 0.8417, 0.8407], ["O", 0.2474, 0.2758, 0.6353], ["O", 0.7231, 0.3574, 0.8218], ["O", 0.2354, 0.0486, 0.0075], ["O", 0.9737, 0.3637, 0.6302], ["Sr", 0.8121, 0.552, 0.8362], ["Si", 0.3806, 0.2322, 0.6039], ["Sr", 0.0728, 0.9604, 0.9073], ["O", 0.7641, 0.9292, 0.8335], ["Sr", 0.0937, 0.2597, 0.7711], ["O", 0.409, 0.6206, 0.1858], ["Si", 0.6271, 0.7332, 0.9558], ["Si", 0.4134, 0.6297, 0.0535], ["Si", 0.356, 0.6095, 0.3095], ["O", 0.2407, 0.6854, 0.5562], ["O", 0.6794, 0.0695, 0.5884], ["O", 0.1009, 0.9279, 0.6748], ["O", 0.0947, 0.042, 0.1759], ["Si", 0.6891, 0.2783, 0.9259], ["O", 0.6744, 0.2508, 0.4629], ["O", 0.3349, 0.7339, 0.3569], ["O", 0.7996, 0.4917, 0.6134], ["Si", 0.0145, 0.8027, 0.3597], ["O", 0.518, 0.9726, 0.2421], ["O", 0.9765, 0.57, 0.7091], ["O", 0.9815, 0.5624, 0.9472], ["Sr", 0.7492, 0.8895, 0.5098], ["O", 0.968, 0.2802, 0.1316], ["Si", 0.643, 0.7354, 0.7006], ["O", 0.6669, 0.1541, 0.8812], ["O", 0.5965, 0.8421, 0.6416], ["Si", 0.0563, 0.4583, 0.9589], ["O", 0.3018, 0.89, 0.5059], ["O", 0.4272, 0.5408, 0.395], ["O", 0.3519, 0.523, 0.9955], ["Sr", 0.4786, 0.3317, 0.8171], ["Si", 0.8461, 0.8502, 0.771], ["Si", 0.9252, 0.2495, 0.0035], ["Si", 0.3069, 0.106, 0.8997], ["O", 0.3306, 0.202, 0.4759], ["O", 0.9877, 0.1243, 0.6429], ["O", 0.1302, 0.7818, 0.0186], ["Sr", 0.7685, 0.0205, 0.0071], ["O", 0.4268, 0.1328, 0.6728], ["Si", 0.9092, 0.6544, 0.4385], ["Si", 0.7067, 0.5565, 0.5356], ["O", 0.6986, 0.0487, 0.3677], ["O", 0.5814, 0.3263, 0.9871], ["O", 0.599, 0.8586, 0.9887], ["O", 0.2201, 0.6383, 0.8694], ["O", 0.4066, 0.0187, 0.8807], ["O", 0.3511, 0.227, 0.9302], ["O", 0.9593, 0.6818, 0.3145], ["O", 0.793, 0.2676, 0.0181], ["Si", 0.2029, 0.1034, 0.1263], ["Si", 0.645, 0.1245, 0.4752], ["O", 0.1036, 0.4406, 0.083], ["O", 0.9424, 0.9223, 0.0642], ["O", 0.113, 0.196, 0.4719], ["O", 0.8851, 0.9237, 0.6581], ["O", 0.4549, 0.341, 0.5994], ["Sr", 0.43, 0.9276, 0.0633], ["O", 0.6247, 0.6233, 0.6231], ["Si", 0.9685, 0.9879, 0.176], ["O", 0.9454, 0.7819, 0.4789], ["Sr", 0.5102, 0.3545, 0.3959], ["O", 0.9954, 0.009, 0.4868], ["O", 0.9524, 0.8056, 0.833], ["Sr", 0.586, 0.0121, 0.7698], ["O", 0.168, 0.438, 0.8827], ["O", 0.9587, 0.1372, 0.947], ["O", 0.1417, 0.8051, 0.3878], ["Sr", 0.8024, 0.2298, 0.2786], ["Sr", 0.7867, 0.2742, 0.631], ["O", 0.314, 0.0937, 0.1948], ["O", 0.5972, 0.7073, 0.822], ["Si", 0.2366, 0.414, 0.3167], ["O", 0.8713, 0.0736, 0.1932], ["Si", 0.5817, 0.0732, 0.2928], ["O", 0.9679, 0.5487, 0.492], ["O", 0.3555, 0.4854, 0.7796], ["O", 0.2235, 0.3927, 0.452], ["O", 0.539, 0.6459, 0.0158], ["O", 0.9722, 0.8957, 0.2781], ["Si", 0.993, 0.1456, 0.5035], ["Si", 0.2787, 0.5182, 0.8794], ["Sr", 0.4307, 0.269, 0.1101], ["Si", 0.9985, 0.9851, 0.6218], ["O", 0.9815, 0.3482, 0.9267], ["Si", 0.2155, 0.2714, 0.5035], ["O", 0.3463, 0.7415, 0.0134], ["Sr", 0.9416, 0.726, 0.0474], ["O", 0.7776, 0.6533, 0.4648], ["O", 0.6442, 0.4776, 0.4584], ["O", 0.1194, 0.3576, 0.2763], ["Sr", 0.3017, 0.9581, 0.6959], ["Si", 0.23, 0.7555, 0.9399], ["O", 0.7509, 0.6903, 0.9745], ["O", 0.236, 0.546, 0.2954], ["Si", 0.2556, 0.7752, 0.4602], ["O", 0.8933, 0.2082, 0.4536], ["O", 0.5204, 0.1071, 0.4171]]}, "structure_after_r2scan": {"lattice_angstrom": [[11.691, 0.013, -0.051], [0.013, 12.583, 0.059], [-0.051, 0.059, 12.019]], "sites_fractional": [["O", 0.7523, 0.798, 0.6692], ["O", 0.3506, 0.3575, 0.2667], ["O", 0.5897, 0.0539, 0.1513], ["Si", 0.9135, 0.5057, 0.6446], ["O", 0.2075, 0.1929, 0.1578], ["Sr", 0.3902, 0.5737, 0.5817], ["Si", 0.1237, 0.2944, 0.1535], ["O", 0.2116, 0.1048, 0.8097], ["Sr", 0.0814, 0.7291, 0.701], ["Sr", 0.3652, 0.0369, 0.4109], ["O", 0.2215, 0.8458, 0.8419], ["O", 0.2697, 0.2755, 0.6383], ["O", 0.6936, 0.3625, 0.8564], ["O", 0.2371, 0.0382, 0.0132], ["O", 0.9227, 0.3795, 0.6478], ["Sr", 0.824, 0.5198, 0.8852], ["Si", 0.4034, 0.2161, 0.6246], ["Sr", 0.0649, 0.966, 0.8906], ["O", 0.7516, 0.9614, 0.8056], ["Sr", 0.0854, 0.2551, 0.7579], ["O", 0.3986, 0.6307, 0.1735], ["Si", 0.6443, 0.7256, 0.9654], ["Si", 0.4167, 0.6338, 0.0413], ["Si", 0.3436, 0.6184, 0.2974], ["O", 0.2358, 0.6959, 0.5575], ["O", 0.6479, 0.118, 0.5551], ["O", 0.1012, 0.9311, 0.6598], ["O", 0.0973, 0.0079, 0.1837], ["Si", 0.6825, 0.2735, 0.957], ["O", 0.6944, 0.2842, 0.4184], ["O", 0.3032, 0.733, 0.3425], ["O", 0.7696, 0.5301, 0.658], ["Si", 0.9776, 0.7882, 0.3598], ["O", 0.5529, 0.9405, 0.3475], ["O", 0.9709, 0.5676, 0.7447], ["O", 0.0032, 0.5384, 0.0039], ["Sr", 0.6978, 0.9186, 0.4998], ["O", 0.9975, 0.2527, 0.1174], ["Si", 0.6191, 0.7705, 0.7048], ["O", 0.66, 0.1583, 0.9063], ["O", 0.5412, 0.8687, 0.6671], ["Si", 0.0783, 0.441, 0.9688], ["O", 0.2891, 0.8885, 0.4901], ["O", 0.4309, 0.5626, 0.3826], ["O", 0.3539, 0.5333, 0.9781], ["Sr", 0.4663, 0.3603, 0.8715], ["Si", 0.834, 0.8872, 0.7365], ["Si", 0.9373, 0.244, 0.992], ["Si", 0.3082, 0.1006, 0.9054], ["O", 0.3972, 0.2585, 0.4883], ["O", 0.0206, 0.1333, 0.6093], ["O", 0.137, 0.763, 0.028], ["Sr", 0.7517, 0.0037, 0.0061], ["O", 0.3998, 0.0908, 0.6184], ["Si", 0.869, 0.6498, 0.4466], ["Si", 0.6694, 0.5702, 0.5712], ["O", 0.7215, 0.0769, 0.3516], ["O", 0.5854, 0.3124, 0.0432], ["O", 0.622, 0.841, 0.0154], ["O", 0.2164, 0.6485, 0.8521], ["O", 0.412, 0.018, 0.8804], ["O", 0.3553, 0.2133, 0.9492], ["O", 0.9314, 0.6645, 0.3238], ["O", 0.8063, 0.2685, 0.0295], ["Si", 0.2146, 0.0625, 0.1444], ["Si", 0.6512, 0.1651, 0.432], ["O", 0.1594, 0.3815, 0.0616], ["O", 0.9425, 0.9103, 0.0491], ["O", 0.1807, 0.186, 0.4566], ["O", 0.8799, 0.9598, 0.6242], ["O", 0.5017, 0.2657, 0.6986], ["Sr", 0.443, 0.9215, 0.0624], ["O", 0.5909, 0.6658, 0.6227], ["Si", 0.9645, 0.9667, 0.1663], ["O", 0.8855, 0.7816, 0.467], ["Sr", 0.5257, 0.3963, 0.3713], ["O", 0.0296, 0.0172, 0.4577], ["O", 0.9377, 0.8317, 0.7992], ["Sr", 0.5759, 0.0579, 0.7557], ["O", 0.1712, 0.4484, 0.8672], ["O", 0.9641, 0.1447, 0.9185], ["O", 0.1033, 0.7918, 0.4067], ["Sr", 0.8377, 0.2249, 0.2549], ["Sr", 0.7118, 0.3179, 0.6452], ["O", 0.3302, 0.0319, 0.209], ["O", 0.6128, 0.7244, 0.8296], ["Si", 0.2386, 0.4158, 0.3116], ["O", 0.8722, 0.0577, 0.1792], ["Si", 0.5995, 0.0415, 0.2822], ["O", 0.943, 0.5724, 0.527], ["O", 0.3594, 0.5001, 0.7634], ["O", 0.2318, 0.4001, 0.4508], ["O", 0.5507, 0.6363, 0.0143], ["O", 0.9477, 0.8665, 0.2592], ["Si", 0.0428, 0.1485, 0.4705], ["Si", 0.2767, 0.5335, 0.8602], ["Sr", 0.436, 0.2182, 0.1383], ["Si", 0.0102, 0.9988, 0.594], ["O", 0.9866, 0.3493, 0.9226], ["Si", 0.2583, 0.2842, 0.5014], ["O", 0.3597, 0.7435, 0.9902], ["Sr", 0.9521, 0.7148, 0.0774], ["O", 0.7354, 0.6175, 0.4585], ["O", 0.5882, 0.4715, 0.5487], ["O", 0.122, 0.3556, 0.27], ["Sr", 0.3127, 0.9329, 0.6924], ["Si", 0.2283, 0.7551, 0.934], ["O", 0.7685, 0.6744, 0.9849], ["O", 0.23, 0.5416, 0.2849], ["Si", 0.2366, 0.778, 0.4534], ["O", 0.9614, 0.2213, 0.4025], ["O", 0.5361, 0.1513, 0.343]]}, "run_times": ["r²SCAN and HSE06 on the channel's crystal in our DFT code (4 atoms): 11 s on 16 vCPUs (Intel Xeon).", "melt, quench and vibrations of the glass with PET-MAD, 6 runs (112 atoms): 1,061 to 1,990 s each on 4 vCPUs (AMD EPYC, Intel Xeon).", "r²SCAN relaxation of the glass in our DFT code, 6 runs (112 atoms): 178 to 519 s each on 16 vCPUs (AMD EPYC, Intel Xeon).", "levels of the glass in our DFT code, once with HSE06 and twice with dielectric-dependent PBE0, 6 runs (112 atoms): 252 to 807 s each on 16 vCPUs (AMD EPYC).", "melt and quench of the insulator on the channel with PET-MAD, 10 runs (294 atoms): 1,393 to 2,003 s each on 16 vCPUs (AMD EPYC).", "r²SCAN relaxation of the stack in our DFT code, 10 runs (384 atoms): 543 to 762 s each on 16 vCPUs (AMD EPYC, Intel Xeon)."]}